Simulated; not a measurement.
{"formula": "MnCO3", "space_group": "R-3c", "property": "relaxed structure and ground state", "method": {"name": "AM05", "program": "VASP 6.6.1", "in_general": "The crystal is relaxed with density functional theory in VASP, a plane-wave PAW code, using AM05, a GGA functional, with spin. DFT starts from a learned potential's guess (PET-MAD or PET-OMat) where that lies near the starting structure, and from the starting structure too where the guess goes far. A few collinear magnetic orders are tried wherever a moment survives, and the relaxation keeps the starting symmetry unless such an order lowers it. All this is at 0 K, for perfectly ordered crystals, without zero-point energy, spin–orbit coupling, a Hubbard U or long-range dispersion forces. VASP gives the energies, forces and stresses, and our own optimiser moves the atoms and the cell, with the stress corrected for the finite cutoff."}, "values": {"volume_Å3_per_atom": 10.15, "density_g_per_cm3": 3.76, "band_gap_eV": 2.2, "least_direct_gap_eV": 2.23, "magnetic_order": "antiferromagnetic", "net_spin_moment_μB_per_formula_unit": 0.0, "largest_atomic_spin_moment_μB": 4.15}, "structure": {"cell": {"a": 4.756, "c": 15.541}, "sites": [["Mn", "6b", 0, 0, 0], ["C", "6a", 0, 0, 0.25], ["O", "18e", 0.2716, 0, 0.25]], "relaxed_in": "AM05", "starting_structure": "a measured one from the Crystallography Open Database", "before_relaxation": {"space_group": "R-3c", "cell": {"a": 4.773, "c": 15.642}, "sites": [["Mn", "6b", 0, 0, 0], ["C", "6a", 0, 0, 0.25], ["O", "18e", 0.2695, 0, 0.25]]}}, "measured": ["Measured at an unlisted temperature: a = 4.773 Å and c = 15.642 Å (Maslen et al., Acta Crystallographica B, 1995; COD 2101387). The relaxed volume is 1.4% smaller. In the measured cell, the relaxed fractional coordinates put every atom within 0.01 Å of its measured place."], "notes_on_the_results": {"notes": ["Relaxed MnCO₃: space group R-3c, 10 atoms in the primitive cell, 10.15 Å³ per atom, 3.76 g/cm³", "Neighbours: Mn has 6 O at 2.18 Å [MnO₆ octahedron]. C has 3 O at 1.29 Å. O has 1 C at 1.29 Å and 2 Mn at 2.18 Å. The shortest Mn–Mn distance is 3.77 Å.", "Elemental C couldn't be calculated in AM05, so there is no formation energy.", "Elemental O couldn't be calculated in AM05, so there is no formation energy.", "Magnetism: antiferromagnetic, with no net moment. Spins are opposed in all of the Mn–Mn pairs at 3.77 Å and in none at 4.76 Å. The spins form alternating (001) layers, 2.6 Å apart. The moments within atomic spheres, whose radii are about 0.4 of each atom's shortest bond and so grow with it, are Mn ±4.15 μB.", "This is the lowest state found from six collinear starts. On the structure relaxed from parallel spins, rougher runs with fewer k-points give the states these energies in meV per Mn, by the share of Mn–Mn pairs that are opposed: this order (all at 3.79 Å and none at 4.77 Å), −43; 2/3 at 3.79 Å and 2/3 at 4.77 Å, −31; half at 3.79 Å and 2/3 at 4.77 Å, −27; 1/3 at 3.79 Å and 2/3 at 4.77 Å, −24; parallel, 0. With each relaxed and with the full k-points, this state lies 44 meV per Mn below parallel spins. The list leaves out further states, from −21 up.", "Band gap (AM05): 2.20 eV, indirect, from the zone-boundary point k = (0.5, 0, 0.5) to the zone-boundary point k = (0, 0, 1.5). The least direct gap is 2.23 eV, at the zone-boundary point k = (0, 0, 1.5). Here k is in the reciprocal axes of the conventional cell."]}, "run_times": {"this_calculation": ["VASP, AM05 single point, 6 runs (10 atoms, spin-polarised): from 26 s (50 k-points, light settings) to 65 s (200 k-points) on 16 vCPUs, summing to 4.2 min.", "VASP, AM05 single point, 4 runs (20 atoms, spin-polarised, light settings): from 36 s (25 k-points) to 53 s (32 k-points) on 32 vCPUs (Intel Xeon), summing to 3.0 min.", "The learned potential PET-OMat, finite-difference Hessian to precondition DFT's relaxation, 2 runs (10 atoms): 13 to 15 s each on 4 vCPUs (Intel Xeon).", "VASP, AM05 relaxation, 2 runs (10 atoms, 4×4×4 k-mesh, spin-polarised): 71 s (3 steps) and 79 s (4 steps) on 16 vCPUs (Intel Xeon).", "VASP, AM05 single point with band energies (10 atoms, 200 k-points, bands at 189 k-points, spin-polarised): 2.4 min on 16 vCPUs (Intel Xeon).", "Together these used 4.1 vCPU-hours."]}}